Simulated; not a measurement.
{"fragment": "CH3CCH2N(CH3)CH3", "formula": "C5H11N", "face": "NiSi(111)", "about": "Part of a network of reactions for the thermal atomic layer deposition of NiSi on itself. The slab was cut from the crystal at rev-vdW-DF2's lattice (a = 5.156, b = 3.364, c = 5.600 Å), and is 8.2 Å thick, with its lowest 57% of atoms held and Ni and Si outermost. In rev-vdW-DF2 it had the lowest surface energy, by only 1 to 3%, of 39 endings of 9 low-index faces that aren't polar, each in its smallest cell, at chemical potentials midway between those of the film's equilibria with its two neighbouring solids. In rev-vdW-DF2's tests of this slab with Cl, CO and an adatom, a finer k-mesh than the energies' moved an energy of adsorption by up to 0.01 eV (0.8%), a wider cell (where the site was the same) by 0.009 eV (0.7%), and more held layers by 0.03 eV (2.3%), where the percentages are of those energies' mean size.", "method": "Plane-wave PAW DFT. rev-vdW-DF2 made the structures and vibrations, from starts that learned potentials proposed, and r²SCAN+rVV10, optB88-vdW and RPBE are single points on those structures. optB88-vdW is close kin to rev-vdW-DF2, so their agreement shows little, and RPBE has no dispersion, so it binds large fragments too weakly. A star marks what is adsorbed. Each fragment is alone in its cell on a clean face, where a film that grows is crowded and rough. Energies are electronic, with no zero-point energy unless they say so. The slab is Ni42Si48, with its lowest 51 atoms held, in a cell of 1.16 nm² by 25 Å, with a dipole correction. Its k-mesh is 2×2 shifted for structures and 3×3 shifted for energies, which are extrapolated from a Gaussian smearing of 0.2 eV. Each energy had a search for lower electronic states. rev-vdW-DF2's also tested for a magnet, and the other methods have spin only where it found one. Free molecules and solids were relaxed in rev-vdW-DF2 too, in cells and meshes of their own, and each method has one cutoff for them and the slab. Atoms count as bonded within 1.22 times the sum of their covalent radii plus 0.1 Å, and hollows of different stacking aren't told apart. Wavenumbers are with the slab held still, so by the reduced mass the stretch of a bond to one of its atoms is too low, by up to about half where that atom is much the lighter.", "search": "The learned potential PET-MAD relaxed 112 starts, which were made by docking it at random sites. It then tried 96 changes to the lowest. Another learned potential relaxed 144 more starts. DFT relaxed 2 of the proposed structures.", "known_errors": ["Against 9 binding energies of H, O and small molecules on Ru, Rh and Ir, derived from measurements, the mean absolute error was 0.33 eV (29% of the mean size) in rev-vdW-DF2, 0.49 (43%) in r²SCAN+rVV10, 0.33 (29%) in optB88-vdW and 0.29 (25%) in RPBE. In rev-vdW-DF2, all of them were too strong. RPBE's error is mostly that of NH₃ and two alkanes, which it binds too weakly or not at all. In rev-vdW-DF2, 7 differences between them of over 0.2 eV (0.61 on average) were 25% off, and 100% had the right sign. So rev-vdW-DF2 missed our pass mark (0.2 eV and 25%, with differences under 50% off and 85% right in sign). Trends between faces are barely tested. No measured case had a halogen, a precursor or a large ligand, or was on Mo or a compound.", "A random 75 early fragments were searched again, about three times as hard and from another seed. In rev-vdW-DF2 that found a state over 0.1 eV lower (3% of a mean formation energy) in 6 of them, by at most 0.8 eV. The larger ones among them had had about 50 to 65 starts on PET-MAD, where later ones have 112."], "first_starts_that_became_something_else_on_PET-MAD": {"cyclo[C(CH3)CH2N(CH3)2]*": 1}, "formation_energy_eV": {"reaction": "5 CH4(g) + NH3(g) → CH3CCH2N(CH3)CH3* + 6 H2(g)", "rev-vdW-DF2": 2.96, "r²SCAN+rVV10": 3.26, "optB88-vdW": 2.93, "RPBE": 5.31, "range": "2.38 eV, 66% of their mean size (0.33 eV without RPBE)", "signs": "agree"}, "in_rev-vdW-DF2": {"bonded": "C to 2 Si; N to 1 Si", "bonds_to_the_slab_Å": {"C5–Si(s)": [1.97, 1.97], "N9–Si(s)": [1.99]}, "own_bonds_Å": {"C1–C5": 1.53, "C5–C6": 1.55, "C6–N9": 1.51, "N9–C10": 1.49, "N9–C14": 1.5}, "bader_charge_e": -1.25, "bader_charges_e": {"C1": 0.02, "C5": -1.15, "C6": 0.26, "N9": -1.14, "C10": 0.26, "C14": 0.26}, "work_function_eV": {"clean": 4.92, "with_it": 3.68}, "largest_move_of_a_slab_atom_Å": 0.2, "wavenumbers_cm-1": "96 135 143 153 205 229 249 279 295 302 345 383 458 467 509 551 814 887 911 942 982 1008 1037 1077 1081 1126 1172 1202 1300 1343 1360 1382 1402 1412 1418 1422 1424 1433 1440 1451 2889 2896 2929 2937 2938 2946 2991 3009 3019 3030 3041", "poses_and_their_eV_above_it_on_the_structures_mesh": [["C to 2 Si; N to 1 Si", 0.0], ["C to 2 Si; N to 1 Si", 0.16]], "structure_Å": "C1 0.00 0.00 2.23; H2 -0.52 0.68 2.92; H3 0.58 -0.72 2.83; H4 -0.77 -0.57 1.70; C5 0.93 0.77 1.28; C6 2.05 1.31 2.20; H7 2.83 0.54 2.31; H8 1.62 1.50 3.20; N9 2.78 2.59 1.85; C10 1.93 3.76 2.25; H11 0.96 3.69 1.76; H12 2.43 4.69 1.96; H13 1.80 3.73 3.35; C14 4.04 2.64 2.66; H15 3.78 2.55 3.73; H16 4.69 1.81 2.36; H17 4.55 3.59 2.47; Si(s) 0.06 1.85 -0.12; Si(s) 1.77 -0.26 -0.17; Si(s) 3.30 2.61 -0.07"}, "run_times": ["a search for a fragment's poses with the learned potential PET-MAD (107 atoms): 638 s on 16 vCPUs (AMD EPYC).", "relaxations with a learned potential, and not DFT (107 atoms): 20 s on one shared H100.", "rev-vdW-DF2 relaxation of a slab, 3 runs (90 to 107 atoms): 40 to 129 s each on 16 vCPUs (AMD EPYC, Intel Xeon).", "rev-vdW-DF2 single point on a slab, with a search for lower electronic states, 3 runs (90 to 107 atoms): 27 to 327 s each on 16 vCPUs (AMD EPYC).", "r²SCAN+rVV10 single point on a slab, with a search for lower electronic states, 2 runs (90 to 107 atoms): 126 to 161 s each on 16 vCPUs (AMD EPYC).", "optB88-vdW single point on a slab, with a search for lower electronic states, 2 runs (90 to 107 atoms): 44 to 58 s each on 16 vCPUs (AMD EPYC).", "RPBE single point on a slab, with a search for lower electronic states, 2 runs (90 to 107 atoms): 29 to 170 s each on 16 vCPUs (AMD EPYC, Intel Xeon).", "rev-vdW-DF2 force constants of an adsorbate by finite differences in the DFT code, 3 runs (107 atoms): 426 to 1,375 s each on 16 vCPUs (AMD EPYC, Intel Xeon)."]}